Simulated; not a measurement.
{"formula": "CrSe", "space_group": "P6_3/mmc", "property": "magnetic ground state among collinear orders", "method": {"name": "r²SCAN", "program": "dft", "known_error": "On metals of V to Ni other than oxides and halides in our tests, it told rightly whether a magnet has a net moment or is an antiferromagnet in 82 of 96, made strong magnets' net moments 14% too large on average, and gave moments to 13 of 22 that have no magnetic order. Its competing phases and elements may have used one too. Put on one zero, their energies agreed within 0.13 meV per atom in nine of ten, but about one magnetic run in fifty ended in another state."}, "notes": ["The moments are spins alone, and a site's is that within a sphere whose radius is about 0.4 of its atom's shortest bond.", "The polarisation is averaged over about 0.1 eV.", "A real form can lie above another if it is made at high pressure or temperature. DFT can also misrank two forms, as r²SCAN puts rutile above anatase, and hcp Co above bcc.", "Without a U, r²SCAN can turn an insulating sulfide or selenide with moments into a metal, as r²SCAN did GaV₄S₈ in our tests, though most such metals had no gap in HSE06 either.", "r²SCAN can give a metal moments that are too large, or that the real one lacks, and can choose the wrong order.", "r²SCAN's large moments on Cr made several metals' volumes over 5% too large in our tests.", "r²SCAN puts the magnetic metals Cr, Fe and Co too low in energy beside many of their compounds, so this crystal's energy above the hull may be too high."], "caution": "Some of these results are doubtful; see the notes after them.", "structure": {"cell": {"a": 3.779, "c": 6.226}, "sites": [["Cr", "2a", 0, 0, 0], ["Se", "2c", "1/3", "2/3", 0.25]], "relaxed_in": "r²SCAN", "starting_structure": "a measured one from the Crystallography Open Database"}, "values": {"magnetic_order": "ferromagnetic", "kind_of_order_is_decided_in_this_method": true, "net_moment_μB_per_formula_unit": 4.0, "magnetisation_T": 1.21, "site_moments_μB": {"Cr": 3.71, "Se": -0.1}, "spin_polarisation_at_fermi_level_percent": 100, "whole_band_gap_of_the_insulating_spin_eV": 2.14, "list_of_orders": [{"order": "parallel spins", "energy_meV_per_magnetic_atom": 0}, {"order": "spins opposed in all of the Cr–Cr pairs at 3.11 Å, 2/3 at 3.78 Å, 1/3 at 4.90 Å and 1/3 at 6.55 Å", "energy_meV_per_magnetic_atom": 19.8}, {"order": "spins opposed in all of the Cr–Cr pairs at 3.11 Å, 2/3 at 3.78 Å, 1/3 at 4.90 Å and 2/3 at 6.55 Å", "energy_meV_per_magnetic_atom": 34}, {"order": "spins opposed in half of the Cr–Cr pairs at 3.11 Å, 2/3 at 3.78 Å, half at 4.90 Å and 2/3 at 6.55 Å", "energy_meV_per_magnetic_atom": 56}]}, "measured": ["The measured magnetic order is antiferromagnetic, in a noncollinear, umbrella-like pattern, by neutron diffraction (Corliss et al., Physical Review, 1961).", "A real order can be non-collinear, or repeat over a longer distance than any of the few arrangements that are calculated.", "Measured: ordered moment 2.9 μB (powder, for Cr, in the basal plane, neutron diffraction)."], "ground_state": {"method": "r²SCAN", "program": "dft", "energy_above_hull_meV_per_atom": 38}, "notes_on_the_results": {"notes": ["By their coarse meshes of k-points, the list's energies can be several meV off.", "Its volume ends 7% larger than in the measured structure from which it began, which is beyond the usual error.", "Another structure of this formula, one built by analogy with a form of MnSe, in space group Fm-3m, lies 9 meV per atom below the crystal.", "This is the lowest state found from eight collinear starts. The list's distances and energies, per Cr, are from rougher runs with fewer k-points, on the structure relaxed from parallel spins. With the two compared states relaxed and with the full k-points, the best other state of short period lies 28 meV per Cr higher. An order that turns over less often, as with two layers up and two down, lies closer to parallel spins, at +10.2 meV per Cr with the full k-points, but isn't counted as the best other state. The list leaves out further states, from +70 up.", "The Cr ions lie on a symmetry axis and, by a rough count from the net moment, may have their d level partly filled, and no run started from a Jahn–Teller distortion that alternates from ion to ion. So r²SCAN could have missed a gap that needs such a distortion, or an order of the orbitals or charges.", "It is a half-metal, with its gap in the minority spin."]}}